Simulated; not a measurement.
{"formula": "Mg4RhPdGe2", "space_group": "P-6m2", "property": "relaxed structure and formation energy", "method": {"name": "r²SCAN", "program": "dft", "known_error": "On alloys and other crystals with few anions or none in our tests, it missed measured formation enthalpies by 0.05 eV per atom and volumes by 1.5% on average. Its competing phases and elements may have used any of our builds. Put on one zero, their energies agreed within 0.13 meV per atom in nine of ten, but about one magnetic run in fifty ended in another state."}, "notes": ["A learned potential took the relaxation's first steps, and DFT finished it. No distortion of lower symmetry was looked for, except any that an order of spins or orbitals brings, so the crystal may be unstable against one.", "The hull is built from a list of measured and predicted phases of these elements, in the same method. Most of those were relaxed by a learned potential and then loosely by DFT, which in a few left the potential's cell as it was.", "In our tests the cohesive energies of 22 transition metals missed by 0.4 eV per atom on average, and a compound carries its elements' errors in proportion.", "The states at the Fermi level are averaged over about 0.1 eV.", "A label such as Mg1 counts that element's sites, in the structure's order.", "Our list of phases has no other structure of this formula, so none was compared."], "values": {"formation_energy_eV_per_atom": -0.492, "energy_above_hull_meV_per_atom": 46, "cohesive_energy_eV_per_atom": 3.51, "band_gap_eV": 0.0, "states_at_fermi_level_per_eV_per_atom": 0.17, "unenhanced_sommerfeld_coefficient_mJ_per_K2_per_mol_of_atoms": 0.4, "density_g_per_cm3": 5.35, "volume_Å3_per_atom": 17.52, "magnetic_order": "none", "dimensions_of_bonding": 3, "is_polar": false, "nearest_neighbours_Å": {"Pd–Ge": 2.5, "Rh–Ge": 2.5, "Mg–Mg": 2.81, "Mg–Rh": 2.86}, "neighbours": {"Mg1": "1 Rh at 2.87 Å, 3 Pd at 2.89 Å, 3 Ge at 2.89 Å and 4 Mg (3 at 2.89 and 1 at 2.92 Å)", "Mg2": "4 Mg (1 at 2.81 and 3 at 2.89 Å), 3 Rh at 2.86 Å, 3 Ge at 2.86 Å and 1 Pd at 2.93 Å", "Rh": "3 Ge at 2.50 Å and 8 Mg (6 at 2.86 and 2 at 2.87 Å)", "Pd": "3 Ge at 2.50 Å and 8 Mg (6 at 2.89 and 2 at 2.93 Å)", "Ge1": "3 Rh at 2.50 Å and 6 Mg at 2.86 Å", "Ge2": "3 Pd at 2.50 Å and 6 Mg at 2.89 Å"}, "lowest_mixture_of_other_formulas": [{"formula": "Mg2Ge", "space_group": "Fm-3m", "share_of_atoms": 0.375, "formation_energy_eV_per_atom": -0.351, "structure_is_from": "the Materials Project"}, {"formula": "MgRhGe", "space_group": "Pnma", "share_of_atoms": 0.375, "formation_energy_eV_per_atom": -0.605, "structure_is_from": "Alexandria"}, {"formula": "MgPd", "space_group": "Pm-3m", "share_of_atoms": 0.25, "formation_energy_eV_per_atom": -0.717, "structure_is_from": "the Materials Project"}], "energy_above_that_mixture_meV_per_atom": 46}, "structure": {"cell": {"a": 4.323, "c": 8.66}, "sites": [["Mg", "2g", 0, 0, 0.3313], ["Mg", "2h", "1/3", "2/3", 0.1622], ["Rh", "1a", 0, 0, 0], ["Pd", "1d", "1/3", "2/3", 0.5], ["Ge", "1e", "2/3", "1/3", 0], ["Ge", "1f", "2/3", "1/3", 0.5]], "relaxed_in": "r²SCAN", "before_relaxation": {"source": "a calculated one from the Open Quantum Materials Database", "space_group": "P-6m2", "cell": {"a": 4.366, "c": 8.651}, "sites": [["Mg", "2g", 0, 0, 0.3296], ["Mg", "2h", "1/3", "2/3", 0.1642], ["Rh", "1a", 0, 0, 0], ["Pd", "1d", "1/3", "2/3", 0.5], ["Ge", "1e", "2/3", "1/3", 0], ["Ge", "1f", "2/3", "1/3", 0.5]]}}, "notes_on_the_results": {"notes": ["The formation energy is relative to hcp Mg, fcc Rh, fcc Pd (ferromagnetic in r²SCAN, unlike the real metal; the moments lower that metal by about 10 meV per Pd atom) and diamond Ge.", "No moments survive from a start with parallel spins."]}, "run_times": {"relaxation_and_ground_state": ["The learned potential PET-MAD, first guess at the structure, which DFT may not use (8 atoms): 12 s on 4 vCPUs (AMD EPYC).", "r²SCAN single point, 4 runs (8 atoms): from 10 s (81 k-points, spin-polarised) to 23 s (864 k-points) on 4 vCPUs (AMD EPYC), summing to 62 s.", "r²SCAN relaxation (8 atoms, 405 k-points, 5 steps): 23 s on 4 vCPUs (AMD EPYC).", "r²SCAN relaxation (8 atoms, 864 k-points, 5 steps): 11 s on 16 vCPUs (AMD EPYC).", "r²SCAN single point with band energies (8 atoms, 405 k-points, bands at 147 k-points): 26 s on 4 vCPUs (AMD EPYC).", "Together these used 11 vCPU-minutes."]}}